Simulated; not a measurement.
{"series": "H replaced by Cl, on 4H-SiC(000-1), with one H on each top C atom", "what_changes": "the coverage", "about": "These values are gathered from the members' own records, and the series may have further members that aren't given here. A pair of members is compared in the methods that have both. The methods disagree on it if two put it in opposite orders, each by more than any stated margin, and it's otherwise too close to tell if one is within that margin. Signs are counted likewise. A percentage is null where the mean size is within the margin. Agreement between methods doesn't show that they're right.", "quantities": [{"quantity": "the mean energy of H(surface) + HCl(g) → Cl(surface) + H₂(g), in eV", "methods_and_checks": ["r²SCAN+rVV10, on the lowest structures that a search on learned potentials and DFT's relaxations found. A mean or a change counts from the starting surface. RPBE, rev-vdW-DF2 and HSE06 are single points on the r²SCAN+rVV10 structures and lattice, and of those only rev-vdW-DF2 has dispersion. The cell keeps the untreated lattice, so a modified layer can be strained. Energies have no zero-point, thermal or spin–orbit terms, and none is a barrier. Against measurements, r²SCAN+rVV10 overbound atoms on metals by a mean 12% of their bonds (28% for halogens), where RPBE erred by 5%, and its shifts of levels were off by 38%. Both missed our marks. No binding energy was checked on a semiconductor."], "members": [{"member": "1.0 per nm², or 1/12 for each (1×1) cell of the unreconstructed face", "note": "The added atoms lie on the surface, and break none of its back bonds.", "r²SCAN+rVV10": 0.68, "RPBE": 0.95, "rev-vdW-DF2": 0.57, "HSE06": 0.94}, {"member": "3.1 per nm², or 1/4 for each (1×1) cell of the unreconstructed face", "note": "The added atoms lie on the surface, and break none of its back bonds.", "r²SCAN+rVV10": 0.71, "RPBE": 0.99, "rev-vdW-DF2": 0.6, "HSE06": 0.98}, {"member": "6.1 per nm², or 1/2 for each (1×1) cell of the unreconstructed face", "note": "The added atoms lie on the surface, and break none of its back bonds.", "r²SCAN+rVV10": 0.94, "RPBE": 1.24, "rev-vdW-DF2": 0.81, "HSE06": 1.21}, {"member": "9.2 per nm², or 3/4 for each (1×1) cell of the unreconstructed face", "note": "Back bonds broken in the cell, besides those of the atoms that were exchanged: 27. Added atoms that lie beneath a neighbour: 0. Atoms other than H, N, O, S and halogens that lie over 1.2 Å from the starting places that they best match: 12 C (up to 2.0 Å) and 12 Si (up to 1.8 Å). With so many moved, another matching of the atoms could give far fewer broken and new bonds. New bonds among the surface's own atoms: 12 C–C and 15 C–Si.", "r²SCAN+rVV10": 0.96, "RPBE": 1.32, "rev-vdW-DF2": 0.79, "HSE06": 1.24}, {"member": "12.2 per nm², or 1 for each (1×1) cell of the unreconstructed face", "note": "Back bonds broken in the cell, besides those of the atoms that were exchanged: 12. Added atoms that lie beneath a neighbour: 0. Atoms other than H, N, O, S and halogens that lie over 1.2 Å from the starting places that they best match: 12 C (up to 2.0 Å) and 12 Si (up to 1.8 Å). With so many moved, another matching of the atoms could give far fewer broken and new bonds. New bonds among the surface's own atoms: 12 C–C.", "r²SCAN+rVV10": 0.73, "RPBE": 1.16, "rev-vdW-DF2": 0.62, "HSE06": 1.03}], "agreement": {"margin": 0.03, "all methods": {"on_each_member's_sign": {"agree": 5, "disagree": 0}, "on_each_pair's_order": {"agree": 7, "disagree": 0, "too_close_to_tell": 3}}, "RPBE against r²SCAN+rVV10": {"on_each_member's_sign": {"agree": 5, "disagree": 0}, "on_each_pair's_order": {"agree": 7, "disagree": 0, "too_close_to_tell": 3}, "mean_difference": 0.328, "mean_absolute_difference_as_percent_of_the_mean_size": 40.8, "mean_absolute_difference_in_changes_between_members_as_percent_of_their_mean_size": 50.6}, "rev-vdW-DF2 against r²SCAN+rVV10": {"on_each_member's_sign": {"agree": 5, "disagree": 0}, "on_each_pair's_order": {"agree": 7, "disagree": 0, "too_close_to_tell": 3}, "mean_difference": -0.126, "mean_absolute_difference_as_percent_of_the_mean_size": 15.7, "mean_absolute_difference_in_changes_between_members_as_percent_of_their_mean_size": 17.7}, "HSE06 against r²SCAN+rVV10": {"on_each_member's_sign": {"agree": 5, "disagree": 0}, "on_each_pair's_order": {"agree": 7, "disagree": 0, "too_close_to_tell": 3}, "mean_difference": 0.276, "mean_absolute_difference_as_percent_of_the_mean_size": 34.3, "mean_absolute_difference_in_changes_between_members_as_percent_of_their_mean_size": 11.4}}}, {"quantity": "the rise of the vacuum level over the slab's inside, in eV", "methods_and_checks": [{"for": ["1.0 per nm², or 1/12 for each (1×1) cell of the unreconstructed face", "3.1 per nm², or 1/4 for each (1×1) cell of the unreconstructed face", "6.1 per nm², or 1/2 for each (1×1) cell of the unreconstructed face"], "about": "r²SCAN+rVV10, on the lowest structures that a search on learned potentials and DFT's relaxations found. A mean or a change counts from the starting surface. RPBE, rev-vdW-DF2 and HSE06 are single points on the r²SCAN+rVV10 structures and lattice, and of those only rev-vdW-DF2 has dispersion. The cell keeps the untreated lattice, so a modified layer can be strained. Energies have no zero-point, thermal or spin–orbit terms, and none is a barrier. Against measurements, r²SCAN+rVV10 overbound atoms on metals by a mean 12% of their bonds (28% for halogens), where RPBE erred by 5%, and its shifts of levels were off by 38%. Both missed our marks. No binding energy was checked on a semiconductor."}, {"for": ["9.2 per nm², or 3/4 for each (1×1) cell of the unreconstructed face", "12.2 per nm², or 1 for each (1×1) cell of the unreconstructed face"], "about": "r²SCAN+rVV10, on the lowest structures that a search on learned potentials and DFT's relaxations found. A mean or a change counts from the starting surface. RPBE, rev-vdW-DF2 and HSE06 are single points on the r²SCAN+rVV10 structures and lattice, and of those only rev-vdW-DF2 has dispersion. The cell keeps the untreated lattice, so a modified layer can be strained. Energies have no zero-point, thermal or spin–orbit terms, and none is a barrier. Against measurements, r²SCAN+rVV10 overbound atoms on metals by a mean 12% of their bonds (28% for halogens), where RPBE erred by 5%, and its shifts of levels were off by 38%. Both missed our marks. No binding energy was checked on a semiconductor. A rebuilt layer's shift of levels depends on the structure that its search ended in, which all the methods share. In 76 such layers a second search moved it by a mean 22% (0.24 eV) in r²SCAN+rVV10, and by up to 2 eV, with a change of sign. It moved 78 plain overlayers' shifts by a mean 4%, and seven of those by 0.05 to 0.5 eV."}], "members": [{"member": "1.0 per nm², or 1/12 for each (1×1) cell of the unreconstructed face", "r²SCAN+rVV10": 0.47, "RPBE": 0.45, "rev-vdW-DF2": 0.44, "HSE06": 0.47}, {"member": "3.1 per nm², or 1/4 for each (1×1) cell of the unreconstructed face", "r²SCAN+rVV10": 1.27, "RPBE": 1.23, "rev-vdW-DF2": 1.19, "HSE06": 1.29}, {"member": "6.1 per nm², or 1/2 for each (1×1) cell of the unreconstructed face", "r²SCAN+rVV10": 1.98, "RPBE": 1.88, "rev-vdW-DF2": 1.84, "HSE06": 1.99}, {"member": "9.2 per nm², or 3/4 for each (1×1) cell of the unreconstructed face", "r²SCAN+rVV10": 2.7, "RPBE": 2.6, "rev-vdW-DF2": 2.55, "HSE06": 2.77}, {"member": "12.2 per nm², or 1 for each (1×1) cell of the unreconstructed face", "r²SCAN+rVV10": 2.77, "RPBE": 2.65, "rev-vdW-DF2": 2.62, "HSE06": 2.85}], "agreement": {"margin": 0.03, "all methods": {"on_each_member's_sign": {"agree": 5, "disagree": 0}, "on_each_pair's_order": {"agree": 10, "disagree": 0}}, "RPBE against r²SCAN+rVV10": {"on_each_member's_sign": {"agree": 5, "disagree": 0}, "on_each_pair's_order": {"agree": 10, "disagree": 0}, "mean_difference": -0.076, "mean_absolute_difference_as_percent_of_the_mean_size": 4.1, "mean_absolute_difference_in_changes_between_members_as_percent_of_their_mean_size": 4.3}, "rev-vdW-DF2 against r²SCAN+rVV10": {"on_each_member's_sign": {"agree": 5, "disagree": 0}, "on_each_pair's_order": {"agree": 10, "disagree": 0}, "mean_difference": -0.11, "mean_absolute_difference_as_percent_of_the_mean_size": 6.0, "mean_absolute_difference_in_changes_between_members_as_percent_of_their_mean_size": 5.1}, "HSE06 against r²SCAN+rVV10": {"on_each_member's_sign": {"agree": 5, "disagree": 0}, "on_each_pair's_order": {"agree": 10, "disagree": 0}, "mean_difference": 0.036, "mean_absolute_difference_as_percent_of_the_mean_size": 2.0, "mean_absolute_difference_in_changes_between_members_as_percent_of_their_mean_size": 3.6}}}, {"quantity": "the energy to take off SiCl₄(g), in eV", "methods_and_checks": ["r²SCAN+rVV10. Each value is one local removal from the lowest structure that a search found, with ligands from within 5 Å. What stays behind was only relaxed, so a value is an upper bound, and can jump by several eV between members with the atom that was within reach and how well its hole heals. All the methods share those structures, so their agreement doesn't make such a jump a trend in etching. None has been checked against a measurement. RPBE, rev-vdW-DF2 and HSE06 are single points on the r²SCAN+rVV10 structures and lattice, and of those only rev-vdW-DF2 has dispersion. The cell keeps the untreated lattice, so a modified layer can be strained. Energies have no zero-point, thermal or spin–orbit terms, and none is a barrier."], "members": [{"member": "6.1 per nm², or 1/2 for each (1×1) cell of the unreconstructed face", "note": "Bonds cut: 4 C–Si and 4 C–Cl. It had none of its 4 ligands, and took 4 from other atoms.", "r²SCAN+rVV10": 3.44, "RPBE": 1.11, "rev-vdW-DF2": 3.44, "HSE06": 2.89}, {"member": "9.2 per nm², or 3/4 for each (1×1) cell of the unreconstructed face", "note": "Bonds cut: 3 Si–Cl and 3 C–Si. It had 1 of its 4 ligands, and took 3 from other atoms. Its own record lists a doubt.", "r²SCAN+rVV10": 7.16, "RPBE": 4.16, "rev-vdW-DF2": 6.95, "HSE06": 6.48}, {"member": "12.2 per nm², or 1 for each (1×1) cell of the unreconstructed face", "note": "Bonds cut: 3 Si–Cl and 3 C–Si. It had 1 of its 4 ligands, and took 3 from other atoms. Its own record lists a doubt.", "r²SCAN+rVV10": 5.84, "RPBE": 2.52, "rev-vdW-DF2": 5.6, "HSE06": 5.08}], "agreement": {"margin": 0.03, "all methods": {"on_each_member's_sign": {"agree": 3, "disagree": 0}, "on_each_pair's_order": {"agree": 3, "disagree": 0}}, "RPBE against r²SCAN+rVV10": {"on_each_member's_sign": {"agree": 3, "disagree": 0}, "on_each_pair's_order": {"agree": 3, "disagree": 0}, "mean_difference": -2.88, "mean_absolute_difference_as_percent_of_the_mean_size": 52.6, "mean_absolute_difference_in_changes_between_members_as_percent_of_their_mean_size": 26.6}, "rev-vdW-DF2 against r²SCAN+rVV10": {"on_each_member's_sign": {"agree": 3, "disagree": 0}, "on_each_pair's_order": {"agree": 3, "disagree": 0}, "mean_difference": -0.15, "mean_absolute_difference_as_percent_of_the_mean_size": 2.7, "mean_absolute_difference_in_changes_between_members_as_percent_of_their_mean_size": 6.5}, "HSE06 against r²SCAN+rVV10": {"on_each_member's_sign": {"agree": 3, "disagree": 0}, "on_each_pair's_order": {"agree": 3, "disagree": 0}, "mean_difference": -0.663, "mean_absolute_difference_as_percent_of_the_mean_size": 12.1, "mean_absolute_difference_in_changes_between_members_as_percent_of_their_mean_size": 5.6}}}, {"quantity": "the energy to take off SiCl(g), in eV", "methods_and_checks": ["r²SCAN+rVV10. Each value is one local removal from the lowest structure that a search found, with ligands from within 5 Å. What stays behind was only relaxed, so a value is an upper bound, and can jump by several eV between members with the atom that was within reach and how well its hole heals. All the methods share those structures, so their agreement doesn't make such a jump a trend in etching. None has been checked against a measurement. RPBE, rev-vdW-DF2 and HSE06 are single points on the r²SCAN+rVV10 structures and lattice, and of those only rev-vdW-DF2 has dispersion. The cell keeps the untreated lattice, so a modified layer can be strained. Energies have no zero-point, thermal or spin–orbit terms, and none is a barrier."], "members": [{"member": "9.2 per nm², or 3/4 for each (1×1) cell of the unreconstructed face", "note": "Bonds cut: 3 C–Si. It had 1 of its 1 ligand already.", "r²SCAN+rVV10": 6.51, "RPBE": 4.69, "rev-vdW-DF2": 6.12, "HSE06": 6.25}, {"member": "12.2 per nm², or 1 for each (1×1) cell of the unreconstructed face", "note": "Bonds cut: 3 C–Si. It had 1 of its 1 ligand already.", "r²SCAN+rVV10": 6.46, "RPBE": 4.59, "rev-vdW-DF2": 6.09, "HSE06": 6.15}], "agreement": {"margin": 0.03, "all methods": {"on_each_member's_sign": {"agree": 2, "disagree": 0}, "on_each_pair's_order": {"agree": 0, "disagree": 0, "too_close_to_tell": 1}}, "RPBE against r²SCAN+rVV10": {"on_each_member's_sign": {"agree": 2, "disagree": 0}, "on_each_pair's_order": {"agree": 1, "disagree": 0}, "mean_difference": -1.84, "mean_absolute_difference_as_percent_of_the_mean_size": 28.5, "mean_absolute_difference_in_changes_between_members_as_percent_of_their_mean_size": 100.0}, "rev-vdW-DF2 against r²SCAN+rVV10": {"on_each_member's_sign": {"agree": 2, "disagree": 0}, "on_each_pair's_order": {"agree": 0, "disagree": 0, "too_close_to_tell": 1}, "mean_difference": -0.38, "mean_absolute_difference_as_percent_of_the_mean_size": 5.9, "mean_absolute_difference_in_changes_between_members_as_percent_of_their_mean_size": 40.0}, "HSE06 against r²SCAN+rVV10": {"on_each_member's_sign": {"agree": 2, "disagree": 0}, "on_each_pair's_order": {"agree": 1, "disagree": 0}, "mean_difference": -0.285, "mean_absolute_difference_as_percent_of_the_mean_size": 4.4, "mean_absolute_difference_in_changes_between_members_as_percent_of_their_mean_size": 100.0}}}, {"quantity": "the energy to take off CCl₄(g), in eV", "methods_and_checks": ["r²SCAN+rVV10. Each value is one local removal from the lowest structure that a search found, with ligands from within 5 Å. What stays behind was only relaxed, so a value is an upper bound, and can jump by several eV between members with the atom that was within reach and how well its hole heals. All the methods share those structures, so their agreement doesn't make such a jump a trend in etching. None has been checked against a measurement. RPBE, rev-vdW-DF2 and HSE06 are single points on the r²SCAN+rVV10 structures and lattice, and of those only rev-vdW-DF2 has dispersion. The cell keeps the untreated lattice, so a modified layer can be strained. Energies have no zero-point, thermal or spin–orbit terms, and none is a barrier."], "members": [{"member": "9.2 per nm², or 3/4 for each (1×1) cell of the unreconstructed face", "note": "Bonds cut: 4 Si–Cl, 1 C–C and 3 C–Si. It had none of its 4 ligands, and took 4 from other atoms.", "r²SCAN+rVV10": 11.87, "RPBE": 8.32, "rev-vdW-DF2": 10.79, "HSE06": 10.85}, {"member": "12.2 per nm², or 1 for each (1×1) cell of the unreconstructed face", "note": "Bonds cut: 3 C–Si, 1 C–C and 4 Si–Cl. It had none of its 4 ligands, and took 4 from other atoms.", "r²SCAN+rVV10": 10.36, "RPBE": 6.44, "rev-vdW-DF2": 9.29, "HSE06": 9.26}], "agreement": {"margin": 0.03, "all methods": {"on_each_member's_sign": {"agree": 2, "disagree": 0}, "on_each_pair's_order": {"agree": 1, "disagree": 0}}, "RPBE against r²SCAN+rVV10": {"on_each_member's_sign": {"agree": 2, "disagree": 0}, "on_each_pair's_order": {"agree": 1, "disagree": 0}, "mean_difference": -3.73, "mean_absolute_difference_as_percent_of_the_mean_size": 33.6, "mean_absolute_difference_in_changes_between_members_as_percent_of_their_mean_size": 24.5}, "rev-vdW-DF2 against r²SCAN+rVV10": {"on_each_member's_sign": {"agree": 2, "disagree": 0}, "on_each_pair's_order": {"agree": 1, "disagree": 0}, "mean_difference": -1.08, "mean_absolute_difference_as_percent_of_the_mean_size": 9.7, "mean_absolute_difference_in_changes_between_members_as_percent_of_their_mean_size": 0.7}, "HSE06 against r²SCAN+rVV10": {"on_each_member's_sign": {"agree": 2, "disagree": 0}, "on_each_pair's_order": {"agree": 1, "disagree": 0}, "mean_difference": -1.06, "mean_absolute_difference_as_percent_of_the_mean_size": 9.5, "mean_absolute_difference_in_changes_between_members_as_percent_of_their_mean_size": 5.3}}}]}